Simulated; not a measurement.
{"formula": "Ba2LaTaO6", "space_group": "P2_1/c", "property": "point defect", "of": {"defect": "K on Ba's site"}, "method": {"name": "HSE06 supercell at one k-point, with the atoms held where r²SCAN left them after a search in PBEsol, and corrected for its size", "program": "VASP 6.6.1, with our DFT code for the band gap and the permittivities, and pydefect 0.10.1 for the correction", "known_error": "Only two deep acceptors' levels were checked, which were 0.06 and 0.13 eV deeper than measured; it binds localised holes less deeply than our study in r²SCAN, by up to 2 eV in the widest gaps."}, "notes": ["Charges from +1 to −1 were calculated, in a supercell of 80 atoms whose images lie 12.2 Å apart. There, at one mean-value k-point, away from Γ, VASP relaxed ten defect structures with PBEsol, and then, with r²SCAN, the best at each charge that the defect held. A relaxation stops, often at its first step in the second functional, once it is predicted to gain under 4 meV more in the first or 8 meV in the second, and that gain is counted. One that runs out of steps may have up to 50 meV left. The size correction (after Kumagai and Oba) uses a static permittivity of 31 to 47 by axis.", "This K has no valence electron left to give once the defect's charge is −1, so at +1 the further holes are on the host's atoms. Only the nearest neighbours are listed, so longer bonds may be left out.", "In such a compound of Ta, HSE06's gap may be too wide as well as too narrow, and the levels' depths err with it.", "The remaining notes are on the crystal's structure and ground state.", "In a wide-gap oxide of Ti, V, Nb, Ta, Mo or W, the gap in r²SCAN is typically 0 to 15% below the measured edge of absorption, by our tests."], "structure": {"cell": {"a": 6.165, "b": 6.097, "c": 10.537, "beta": 125.15}, "sites": [["Ba", "4e", 0.2585, 0.0067, 0.752], ["La", "2a", 0, 0, 0], ["Ta", "2d", 0.5, 0, 0.5], ["O", "4e", 0.2029, 0.0045, 0.2737], ["O", "4e", 0.3053, 0.7222, 0.0387], ["O", "4e", 0.3227, 0.2395, 0.5391]], "relaxed_in": "r²SCAN", "starting_structure": "a calculated one from the Materials Project"}, "values": {"host_band_gap_eV": 5.09, "stable_charges": [1, -1], "transition_levels": [{"charges": "+1/-1", "above_valence_band_eV": 0.91, "below_conduction_band_eV": 4.18}]}, "ground_state": {"method": "r²SCAN", "program": "our DFT code", "energy_above_hull_meV_per_atom": 0, "magnetic_order": "none"}, "notes_on_the_results": {"notes": ["VASP then ran HSE06 on three of the defect's structures and on the perfect cell, with the atoms held. Those are the states that were stable in r²SCAN or might become so, and the hybrid hasn't tested any other charge. The valence-band top is the perfect cell's highest level, moved by r²SCAN's step from its k-point to the true top, and the gap of 5.1 eV is HSE06's by our DFT code. These values leave out spin–orbit coupling, which narrows the ground state's gap by 0.02 eV.", "As the Fermi level rises through the gap, the defect's charge goes from +1 to −1. (+1/−1) lies 0.91 eV above the valence-band top and 4.18 eV below the conduction-band bottom. It takes more than one electron at once (negative U), and there the charge 0 lies 0.22 eV higher.", "Counting from the valence-band top, the study from r²SCAN's energies, in the same gap, has (+1/0) at 0.80 eV; (0/−1) at 0.90 eV. That study's energy at a charge of 0 isn't plain r²SCAN's, whose self-interaction tends to spread a carrier. The trapped hole's energy is taken from its orbital, as calculated in the same structure without that carrier.", "At a charge of −1, it has 11 O at 2.81 to 3.40 Å, where Ba had 11 O at 2.70 to 3.44 Å. At a charge of +1, it has 9 O at 2.64 to 3.34 Å, where Ba had 8 O at 2.70 to 3.21 Å (of which 1 O is now 3.28 Å away), and lies 0.3 Å off the site, and one O atom has moved 1.0 Å towards the defect's site, and two O have formed a bond of 1.50 Å.", "With self-interaction taken out, the study in r²SCAN traps a hole 0.90 eV from the valence-band top, at a charge of 0. Methods can differ by half an eV or more on such a carrier, even on one structure."]}, "run_times": {"this_property": ["Our DFT code, r²SCAN single point (20 atoms, 36 k-points): 9 s on 4 vCPUs (AMD EPYC).", "Our DFT code, r²SCAN single point (20 atoms, 108 k-points): 12 s on 16 vCPUs (AMD EPYC).", "Our DFT code, HSE06 single point with band energies (20 atoms, 18 k-points, bands at 4 k-points): 1.7 min on 16 vCPUs (AMD EPYC).", "Our DFT code, r²SCAN single point with band energies (20 atoms, 75 k-points, bands at 4 k-points): 13 s on 4 vCPUs (AMD EPYC).", "Our DFT code, r²SCAN DFPT Γ-point phonons, permittivity and Born charges with their ground state (20 atoms, 36 k-points, further k-points of its own for the field's response): 80 s on 16 vCPUs (AMD EPYC).", "pydefect, finite-size charge corrections, 21 runs: 2 to 3 s each on 4 vCPUs, summing to 44 s.", "Its runs, timed or not, include those on the perfect crystal, and the semilocal search for the defect's structures."]}}